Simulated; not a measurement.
{"material": "amorphous Zr₅₁Al₃₇La₁₂ oxide", "family": "amorphous high-κ oxides", "design": {"base": "Zr", "second": "La", "second_percent": 12, "third": "Al", "third_percent": 37, "fourth": null, "fourth_percent": 0, "nitrogen": 0}, "nominal_atomic_percent": {"Al": 13.43, "La": 4.36, "O": 63.7, "Zr": 18.51}, "method": "One cell of this glass, which learned potentials quenched from the melt and DFT then relaxed. One cell's values scatter about the glass's. Springs kept the hot anions from pairing. So fast a quench leaves more disorder than a real glass has, and the composition may really crystallise or unmix. VASP then calculated the cells in r²SCAN+rVV10 at one k-point, without spin. A learned potential proposes how the ions follow a strain or a field, and directions in which it slides are pinned. That can leave one cell's modulus a fifth too high. The moduli are Voigt's averages, an upper bound. Neighbours are counted within 1.32 times the cation's usual distance to its three nearest anions, and their means are over the cations. The mean bond length averages each kind of bond's median. The formation energy is from the elements' crystals and molecules, with no correction. The electrons' responses are plain r²SCAN's. The spectrum is of independent electrons on a finer mesh, with the empty bands raised by HSE06's shift. Tauc's line is fitted where α is 30,000 to 200,000 per cm, and no gap is given where it ends well below the cells' lowest transitions. The index is at 633 nm, from ε∞ in a finite field, with that spectrum's dispersion.", "check_against_measurements": {"summary": "Against measurements on dense films and bulk glasses of oxides and oxynitrides, this method's mean error, and its root-mean-square error in a change, were: density 1% low and 5% (45 cases); Young's modulus 18% low and 21% (29 cases); index 1% high and 3% (34 cases); dielectric constant κ 3% low and 37% (76 cases); Tauc gap 13% low and 23% (31 cases, and 1 with no value). Over amorphous materials of all sorts, they were 1% high and 2% for 50 bond lengths, and 1% high and 13% for 53 coordination numbers. No formation energy or thermal conductivity was compared.", "properties": {"density": {"bar": "met", "least_change_taken_as_resolved": "12%"}, "Young's modulus": {"bar": "missed, with an error in a change of 21% (23% among films), against a bar of 11% and 64% for predicting no change", "least_change_taken_as_resolved": "26%"}, "refractive index": {"bar": "missed, with an error in a change of 4.1% among films, against a bar of 3.5% and 19% for predicting no change", "least_change_taken_as_resolved": "7%"}, "dielectric constant κ": {"bar": "missed, with an error in a change of 37% (45% among films), against a bar of 15% and 90% for predicting no change", "least_change_taken_as_resolved": "57%"}, "Tauc gap": {"bar": "missed, with an error in a change of 23%, against a bar of 9% and 39% for predicting no change", "least_change_taken_as_resolved": "26%"}, "mean bond length": {"bar": "missed, with an error in a change of 2.7% among films, against a bar of 2% and 22% for predicting no change", "least_change_taken_as_resolved": "4%"}, "mean coordination number": {"bar": "missed, with an error in a change of 13% (15% among films), against a bar of 10% and 69% for predicting no change", "least_change_taken_as_resolved": "17%"}}}, "known_limit": "In the comparison with measurements, five of nine films with much La or Zr had a calculated κ of 1.6 to 1.8 times the measured one, though two of LaLuO₃ had a third too little. So a rise in κ that comes from adding either may not be real.", "atoms_in_the_cell": {"Al": 14, "La": 4, "O": 65, "Zr": 19}, "density_g_per_cm3": 4.894, "youngs_modulus_gpa": 132.54, "mean_coordination": 5.946, "mean_bond_length_angstrom": 2.089, "formation_energy_ev_per_atom": -3.518, "bulk_modulus_gpa": 123.675, "shear_modulus_gpa": 50.152, "failures": [], "structure_from_the_learned_potential": {"cubic_cell_side_angstrom": 10.851, "positions_angstrom": {"Al": [[2.09, 2.27, 4.458], [6.566, 4.669, 4.411], [7.833, 3.281, 9.46], [0.055, 0.188, 5.376], [8.697, 5.001, 5.95], [4.738, 4.359, 10.515], [0.779, 8.19, 3.498], [5.801, 5.712, 2.145], [4.987, 10.558, 1.275], [2.293, 8.821, 8.254], [7.292, 6.21, 10.53], [1.109, 7.2, 0.746], [2.022, 9.915, 1.596], [0.766, 6.597, 6.25]], "La": [[3.357, 5.81, 4.806], [5.816, 1.465, 4.816], [9.33, 10.481, 2.712], [9.432, 7.358, 8.497]], "O": [[3.859, 1.013, 9.282], [1.206, 7.546, 7.67], [1.737, 6.377, 2.304], [3.454, 9.574, 7.127], [7.827, 8.882, 3.441], [2.145, 9.456, 3.294], [0.365, 8.781, 1.696], [3.337, 0.245, 1.132], [1.484, 7.277, 4.867], [9.51, 3.071, 8.686], [8.41, 5.108, 9.744], [6.293, 3.539, 10.719], [4.453, 6.488, 7.027], [4.324, 5.336, 1.227], [7.023, 1.001, 6.67], [3.436, 7.732, 9.064], [1.023, 3.265, 0.623], [10.552, 9.424, 4.457], [3.455, 1.168, 4.215], [5.396, 10.047, 5.405], [1.495, 10.215, 8.957], [6.448, 3.119, 8.284], [2.433, 3.74, 3.473], [7.964, 1.632, 3.071], [7.468, 5.902, 1.43], [9.123, 0.592, 5.129], [9.856, 6.462, 6.271], [5.579, 6.08, 3.856], [10.093, 7.173, 3.482], [7.49, 5.52, 7.149], [5.609, 6.03, 10.031], [2.598, 8.463, 0.708], [0.224, 7.896, 10.131], [6.292, 3.913, 2.768], [6.78, 7.874, 5.644], [5.361, 9.325, 0.031], [2.27, 5.982, 10.644], [10.082, 3.852, 5.883], [9.295, 9.792, 8.987], [7.714, 7.835, 10.021], [10.576, 1.051, 7.061], [7.606, 0.902, 9.213], [1.909, 2.484, 6.245], [8.108, 5.796, 4.394], [4.37, 1.368, 6.777], [9.677, 3.862, 2.873], [3.564, 3.163, 0.418], [0.921, 0.302, 0.75], [10.443, 5.81, 0.798], [5.076, 10.08, 2.945], [8.736, 2.86, 0.254], [7.704, 3.493, 5.189], [6.202, 9.755, 8.267], [4.1, 8.063, 4.85], [0.562, 4.864, 8.874], [8.907, 10.121, 0.56], [5.436, 7.51, 1.866], [6.358, 0.735, 0.859], [3.976, 4.463, 8.842], [1.528, 2.168, 8.888], [8.975, 9.106, 6.664], [1.691, 10.647, 5.901], [1.759, 5.183, 6.669], [5.242, 4.152, 5.593], [0.441, 1.552, 4.155]], "Zr": [[10.331, 4.119, 10.458], [7.154, 2.518, 1.416], [3.324, 10.046, 4.826], [2.512, 0.896, 7.543], [9.353, 2.553, 4.375], [0.365, 3.235, 7.474], [5.276, 8.543, 6.868], [5.713, 1.14, 8.268], [5.825, 8.371, 3.748], [2.511, 5.859, 8.583], [9.25, 5.714, 2.488], [5.641, 4.836, 7.428], [10.747, 9.819, 10.399], [8.782, 7.994, 5.014], [7.312, 9.89, 10.176], [2.325, 4.552, 1.601], [4.265, 7.526, 0.161], [8.732, 0.19, 7.344], [2.423, 1.635, 10.686]]}}, "structure_relaxed_by_dft": {"cubic_cell_side_angstrom": 10.794, "positions_angstrom": {"Al": [[2.017, 2.276, 4.37], [6.536, 4.654, 4.411], [7.744, 2.769, 9.339], [0.035, 0.137, 5.32], [8.664, 4.935, 5.968], [4.769, 4.31, 10.52], [0.888, 8.035, 3.436], [5.748, 5.741, 2.172], [4.996, 10.617, 1.278], [2.325, 8.784, 8.254], [7.28, 6.262, 10.527], [1.129, 7.219, 0.766], [2.026, 9.918, 1.585], [0.784, 6.572, 6.272]], "La": [[3.334, 5.773, 4.734], [5.749, 1.455, 4.686], [9.332, 10.391, 2.677], [9.34, 7.328, 8.462]], "O": [[3.774, 1.022, 9.197], [1.246, 7.492, 7.702], [1.897, 6.566, 2.375], [3.443, 9.561, 7.114], [7.843, 8.736, 3.387], [2.192, 9.384, 3.254], [0.358, 8.73, 1.706], [3.327, 0.319, 1.146], [1.531, 7.283, 4.929], [9.339, 3.189, 8.502], [8.699, 5.44, 9.947], [6.362, 3.509, 10.66], [4.386, 6.379, 7.005], [4.295, 5.324, 1.257], [6.962, 0.987, 6.56], [3.538, 7.72, 8.984], [0.991, 3.211, 0.598], [10.519, 9.31, 4.406], [3.37, 1.174, 4.118], [5.368, 9.985, 5.394], [1.457, 10.154, 8.908], [6.317, 2.988, 8.217], [2.277, 3.787, 3.422], [7.783, 1.498, 3.126], [7.422, 5.963, 1.484], [9.054, 0.52, 5.064], [9.828, 6.387, 6.28], [5.601, 6.102, 3.886], [10.135, 7.012, 3.504], [7.478, 5.444, 7.204], [5.615, 5.99, 10.031], [2.539, 8.536, 0.575], [0.115, 7.8, 10.146], [6.248, 3.935, 2.762], [6.784, 7.843, 5.673], [5.313, 9.339, 0.068], [2.313, 6.043, 10.593], [10.066, 3.829, 5.719], [9.236, 9.791, 8.93], [7.578, 7.885, 9.963], [10.499, 1.054, 6.978], [7.556, 0.96, 9.111], [1.851, 2.476, 6.157], [8.115, 5.727, 4.393], [4.242, 1.347, 6.657], [9.196, 3.663, 2.656], [3.511, 3.195, 0.444], [0.878, 0.313, 0.768], [10.731, 5.598, 1.061], [5.135, 10.134, 2.949], [8.762, 2.709, 0.115], [7.65, 3.459, 5.209], [6.178, 9.727, 8.206], [4.103, 8.023, 4.875], [0.61, 4.822, 8.828], [8.849, 10.057, 0.556], [5.359, 7.534, 1.9], [6.381, 0.827, 0.834], [3.992, 4.415, 8.85], [1.432, 2.168, 8.821], [9.001, 9.044, 6.604], [1.65, 10.56, 5.859], [1.753, 5.132, 6.638], [5.201, 4.116, 5.551], [0.384, 1.513, 4.07]], "Zr": [[10.222, 4.103, 10.333], [7.282, 2.613, 1.484], [3.3, 10.007, 4.816], [2.404, 0.885, 7.491], [9.236, 2.475, 4.347], [0.371, 3.276, 7.377], [5.215, 8.431, 6.851], [5.563, 1.025, 8.106], [5.828, 8.39, 3.764], [2.567, 5.822, 8.518], [9.201, 5.646, 2.467], [5.618, 4.74, 7.414], [10.68, 9.757, 10.34], [8.804, 7.908, 4.973], [7.233, 9.89, 10.151], [2.195, 4.606, 1.538], [4.219, 7.502, 0.19], [8.657, 0.153, 7.24], [2.358, 1.672, 10.64]]}}, "run_times": ["melt and quench on the learned potential PET-MAD-S 1.6, 6 runs (99 to 102 atoms): 3,077 to 3,475 s each on 4 vCPUs (Intel Xeon).", "r²SCAN+rVV10 relaxation in VASP, 6 runs (99 to 102 atoms): 265 to 710 s each on 16 vCPUs (AMD EPYC, Intel Xeon).", "r²SCAN response to a field in VASP, 4 runs (99 to 102 atoms): 1,355 to 2,646 s each on 16 vCPUs (Intel Xeon).", "r²SCAN+rVV10 force constants in VASP, 4 runs (99 to 102 atoms): 548 to 810 s each on 16 vCPUs (AMD EPYC, Intel Xeon).", "r²SCAN+rVV10 elastic constants in VASP, 6 runs (99 to 102 atoms): 751 to 1,518 s each on 16 vCPUs (AMD EPYC, Intel Xeon).", "HSE06 levels in VASP, 4 runs (99 to 102 atoms): 169 to 345 s each on 16 vCPUs (AMD EPYC, Intel Xeon).", "r²SCAN optical spectrum in VASP, 4 runs (99 to 102 atoms): 605 to 1,098 s each on 16 vCPUs (AMD EPYC, Intel Xeon)."]}